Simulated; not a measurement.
{"fragment": "AlHI", "formula": "AlHI", "face": "RhAl(110)", "about": "Part of a network of reactions for the thermal atomic layer deposition of RhAl on itself. The slab was cut from the crystal at rev-vdW-DF2's lattice (a = 2.990 Å), and is 6.4 Å thick, with its lowest 50% of atoms held and Al and Rh outermost. In rev-vdW-DF2 it had the lowest surface energy of 8 endings of 5 low-index faces that aren't polar, each in its smallest cell, at chemical potentials midway between those of the film's equilibria with its two neighbouring solids. In rev-vdW-DF2's tests of this slab with Cl, CO and an adatom, a finer k-mesh than the energies' moved an energy of adsorption by up to 0.04 eV (2.3%), a wider cell (where the site was the same) by 0.009 eV (0.5%), and more held layers by 0.06 eV (3.7%), where the percentages are of those energies' mean size.", "method": "Plane-wave PAW DFT. rev-vdW-DF2 made the structures and vibrations, from starts that learned potentials proposed, and r²SCAN+rVV10, optB88-vdW and RPBE are single points on those structures. optB88-vdW is close kin to rev-vdW-DF2, so their agreement shows little, and RPBE has no dispersion, so it binds large fragments too weakly. A star marks what is adsorbed. Each fragment is alone in its cell on a clean face, where a film that grows is crowded and rough. Energies are electronic, with no zero-point energy unless they say so. The slab is Al32Rh32, with its lowest 32 atoms held, in a cell of 1.01 nm² by 25 Å, with a dipole correction. Its k-mesh is 2×2 shifted for structures and 3×3 for energies, which are extrapolated from a Gaussian smearing of 0.2 eV. Each energy had a search for lower electronic states. rev-vdW-DF2's also tested for a magnet, and the other methods have spin only where it found one. Free molecules and solids were relaxed in rev-vdW-DF2 too, in cells and meshes of their own, and each method has one cutoff for them and the slab. Atoms count as bonded within 1.22 times the sum of their covalent radii plus 0.1 Å, and hollows of different stacking aren't told apart. Wavenumbers are with the slab held still, so by the reduced mass the stretch of a bond to one of its atoms is too low, by up to about half where that atom is much the lighter.", "search": "The learned potential PET-MAD relaxed 40 starts, which were made by docking it at random sites. It then tried 16 changes to the lowest. Another learned potential relaxed 96 more starts. DFT relaxed 3 of the proposed structures.", "known_errors": ["Against 9 binding energies of H, O and small molecules on Ru, Rh and Ir, derived from measurements, the mean absolute error was 0.33 eV (29% of the mean size) in rev-vdW-DF2, 0.49 (43%) in r²SCAN+rVV10, 0.33 (29%) in optB88-vdW and 0.29 (25%) in RPBE. In rev-vdW-DF2, all of them were too strong. RPBE's error is mostly that of NH₃ and two alkanes, which it binds too weakly or not at all. In rev-vdW-DF2, 7 differences between them of over 0.2 eV (0.61 on average) were 25% off, and 100% had the right sign. So rev-vdW-DF2 missed our pass mark (0.2 eV and 25%, with differences under 50% off and 85% right in sign). Trends between faces are barely tested. No measured case had a halogen, a precursor or a large ligand, or was on Mo or a compound.", "In all 26 whole reactions that were checked against tabulated enthalpies (of metal halides, carbonyls and RuO₄), all four methods put the way from the gaseous precursor to the film too far uphill, by a mean 1.6 to 1.9 eV a molecule (47% to 57% of the mean size). Their spread doesn't show this error, and how it's shared among the steps is unknown.", "A random 75 early fragments were searched again, about three times as hard and from another seed. In rev-vdW-DF2 that found a state over 0.1 eV lower (3% of a mean formation energy) in 6 of them, by at most 0.8 eV. The larger ones among them had had about 50 to 65 starts on PET-MAD, where later ones have 112."], "first_starts_that_became_something_else_on_PET-MAD": {"AlH* + I*": 20, "AlI* + H*": 13, "Al* + H* + I*": 2}, "formation_energy_eV": {"reaction": "Al(solid) + HI(g) → AlHI*", "rev-vdW-DF2": -2.96, "r²SCAN+rVV10": -3.24, "optB88-vdW": -3.02, "RPBE": -2.53, "range": "0.71 eV, 24% of their mean size (0.28 eV without RPBE)", "signs": "agree"}, "in_rev-vdW-DF2": {"bonded": "Al to 2 Al and 2 Rh; H to 1 Rh", "bonds_to_the_slab_Å": {"Al1–Rh(s)": [2.39, 2.47], "Al1–Al(s)": [2.92, 2.92], "H2–Rh(s)": [1.65]}, "own_bonds_Å": {"Al1–I3": 2.48}, "bader_charge_e": 0.79, "bader_charges_e": {"Al1": 1.75, "H2": -0.27, "I3": -0.69}, "work_function_eV": {"clean": 5.05, "with_it": 5.14}, "d_band_centre_of_the_bonded_atoms_when_clean_eV": -1.61, "largest_move_of_a_slab_atom_Å": 0.18, "wavenumbers_cm-1": "16 26 102 149 196 227 447 520 1748", "poses_and_their_eV_above_it_on_the_structures_mesh": [["Al to 2 Al and 2 Rh; H to 1 Rh", 0.0], ["Al to 1 Rh; I to 1 Rh", 0.48]], "structure_Å": "Al1 0.00 0.00 1.85; H2 -1.17 -1.65 1.59; I3 0.00 0.01 4.33; Al(s) -1.84 1.20 -0.07; Al(s) 1.75 -1.34 -0.07; Rh(s) -0.94 -1.33 -0.01; Rh(s) 0.78 1.10 -0.11"}, "notes_on_the_results": {"doubts": ["It is 0.48 eV higher in rev-vdW-DF2 in the lowest pose found with no bond past the usual limit."]}, "run_times": ["a search for a fragment's poses with the learned potential PET-MAD (67 atoms): 95 s on 16 vCPUs (AMD EPYC).", "relaxations with a learned potential, and not DFT (67 atoms): 9 s on one shared H100.", "rev-vdW-DF2 relaxation of a slab, 4 runs (64 to 67 atoms): 21 to 54 s each on 16 vCPUs (AMD EPYC, Intel Xeon).", "rev-vdW-DF2 single point on a slab, with a search for lower electronic states, 3 runs (64 to 67 atoms): 12 to 755 s each on 16 vCPUs (AMD EPYC, Intel Xeon).", "r²SCAN+rVV10 single point on a slab, with a search for lower electronic states, 2 runs (64 to 67 atoms): 72 to 191 s each on 16 vCPUs (AMD EPYC, Intel Xeon).", "optB88-vdW single point on a slab, with a search for lower electronic states, 2 runs (64 to 67 atoms): 21 to 86 s each on 16 vCPUs (AMD EPYC).", "RPBE single point on a slab, with a search for lower electronic states, 2 runs (64 to 67 atoms): 18 s each on 16 vCPUs (AMD EPYC).", "rev-vdW-DF2 force constants of an adsorbate by finite differences in the DFT code (67 atoms): 304 s on 16 vCPUs (Intel Xeon)."]}